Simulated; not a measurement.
{"formula": "MgRuSb", "space_group": "Pnma", "property": "orbital make-up of the electronic states", "method": {"name": "r²SCAN, with Löwdin's projections of the states", "program": "our DFT code", "known_error": "In our tests on 61 crystals, our DFT code and VASP agreed within 0.05 eV on a centre and 1 point on a share nine times in ten, but another choice of orbitals often changes a share by 10 to 60% of itself, and typically moves a centre by 0.1 eV, or by 0.3 for an early metal's d and 0.7 for a metal's p."}, "notes": ["Our DFT code projects the states on free atoms' orbitals, made orthogonal by Löwdin's method, and our own script averages over energy, so counts and shares are approximate.", "A shell's centre is the mean energy of the middle 80% of its filled states, over all its element's atoms, and its marks are the means around their 10% and 90% points. Its count includes its share of the bonds, so a formally empty shell has one too.", "Energies are from the Fermi level, and states are counted down to −12 eV, or −17 for Sb 5s and Sb 5p. A shell may have gaps between its marks, so its centre is a mean and needn't be a level. Weight in a distant band can pull a mark far out, and the centre too.", "Densities of states are of both spins, and are converged to about 5%, except beside narrow peaks and in dips. Those at the Fermi level are averaged over about 0.1 eV, so beside a steep edge they take in its tail.", "The rest of the states lies in shells that aren't named, such as most elements' outer s, or in no orbital, as between the atoms. Most metals' empty p shells aren't projected on, so their neighbours' counts and shares take in part of that weight.", "These states are calculated without spin–orbit coupling, which would split Sb 5p."], "caution": "The crystal's structure or ground state is in some doubt; see the notes after the results.", "structure": {"cell": {"a": 7.078, "b": 4.448, "c": 7.294}, "sites": [["Mg", "4c", 0.0139, 0.25, 0.1848], ["Ru", "4c", 0.3557, 0.25, 0.9618], ["Sb", "4c", 0.2137, 0.25, 0.6306]], "relaxed_in": "r²SCAN", "starting_structure": "a calculated one from the Alexandria database"}, "values": {"filled_shells": {"Ru 4d": {"electrons_per_atom": 7.8, "centre_eV": -2.16, "lower_mark_eV": -4.6, "upper_mark_eV": -0.7}, "Sb 5s": {"electrons_per_atom": 1.6, "centre_eV": -10.34, "lower_mark_eV": -11.2, "upper_mark_eV": -6.5}, "Sb 5p": {"electrons_per_atom": 3.7, "centre_eV": -4.01, "lower_mark_eV": -5.7, "upper_mark_eV": -1.4}}, "states_at_the_fermi_level_per_eV_per_atom": 0.5, "mean_states_per_eV_per_atom_in_ranges_from_the_fermi_level": {"−1.5 to 0 eV": 0.85, "−0.3 to 0 eV": 0.58, "0 to 0.3 eV": 0.39, "0 to 1.5 eV": 0.41}, "shares_at_the_fermi_level_percent": {"Ru 4d": 62, "Sb 5p": 23, "Sb 5s": 2, "the rest": 13}, "states_at_the_fermi_level_per_eV_per_atom_of_its_element": {"Ru 4d": 0.92, "Sb 5s": 0.035, "Sb 5p": 0.35}}, "ground_state": {"method": "r²SCAN", "program": "our DFT code", "energy_above_hull_meV_per_atom": 101, "magnetic_order": "none"}, "notes_on_the_results": {"notes": ["Within 1.5 eV of the Fermi level the density of states, per eV and atom and averaged over about 0.1 eV, is highest (1.43) at −1.20 eV. It stays above half of that from −2.12 to −0.83 eV, which reaches beyond those 1.5 eV. Within 1.5 eV of the Fermi level it is lowest (0.21) at +0.65 eV.", "The remaining notes are on the crystal's structure and ground state.", "The crystal lies 101 meV per atom above another structure of this formula, one from Alexandria in space group P4/nmm."]}, "run_times": {"this_property": ["Our DFT code, r²SCAN single point with density of states (12 atoms, 200 k-points, 1,350-point k-mesh for the density of states): 20 s on 16 vCPUs (AMD EPYC)."]}}